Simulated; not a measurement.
{"formula": "Mn4(C2O4)(PO4)2·2H2O", "space_group": "P2_1/c", "property": "refractive index and optical absorption", "method": {"name": "r²SCAN+U+rVV10 by independent particles, moved to HSE06's gap, without excitons, local fields, phonons or spin–orbit coupling", "program": "dft", "known_error": "We have no test on magnets, and in our tests on 54 other crystals with direct gaps over 1.2 eV, it missed the refractive index measured below the gap by 3% on average."}, "notes": ["In a magnet one shift for all transitions is crude, and those within an ion's own shell, which colour many such crystals, are missing.", "The onsets share the error of HSE06's gap. In our tests on eight chalcogenides of divalent manganese, HSE06 missed the measured gap by 0.3 eV on average, and was about 1 eV too narrow in the one oxide.", "Coordinates of k are in the reciprocal axes of the conventional cell.", "The remaining notes are on the crystal's structure and ground state.", "In our tests on oxides of divalent Mn or Ni, the gap in r²SCAN with a U was mostly too narrow, by up to 1.8 eV.", "r²SCAN+U+rVV10 can choose the wrong magnetic order, or give one to a crystal that really has none."], "caution": "Some of these results are doubtful; see the notes after them.", "structure": {"cell": {"a": 10.167, "b": 6.496, "c": 10.046, "beta": 116.4}, "sites": [["Mn", "4e", 0.115, 0.1471, 0.4728], ["Mn", "4e", 0.2353, 0.5212, 0.7317], ["H", "4e", 0.2595, 0.0272, 0.7708], ["H", "4e", 0.3756, 0.1182, 0.7234], ["C", "4e", 0.4587, 0.046, 0.5418], ["P", "4e", 0.1042, 0.6513, 0.3947], ["O", "4e", 0.0434, 0.097, 0.2385], ["O", "4e", 0.0799, 0.6736, 0.9863], ["O", "4e", 0.1598, 0.0349, 0.0025], ["O", "4e", 0.2163, 0.7038, 0.3373], ["O", "4e", 0.2776, 0.1424, 0.7168], ["O", "4e", 0.3278, 0.0949, 0.4629], ["O", "4e", 0.4725, 0.5648, 0.8195]], "relaxed_in": "r²SCAN+U+rVV10 (U = 1.7 eV on Mn)", "starting_structure": "a measured one from the Crystallography Open Database"}, "values": {"refractive_index_at_long_wavelengths": 1.62, "electronic_permittivity": 2.64, "refractive_index_at_589_nm": 1.64, "refractive_index_at_589_nm_by_polarisation": {"along b": 1.59, "at 31° from a": 1.64, "at 58° from c": 1.7}, "birefringence_at_long_wavelengths": 0.1, "birefringence_at_589_nm": 0.11, "abbe_number": 51, "onset_of_direct_absorption_at_1_per_μm_eV": 4.32, "onset_above_band_gap_eV": 0.62, "onset_of_direct_absorption_at_10_per_μm_eV": 6.42, "direct_absorption_at_589_nm_per_μm": 0, "efficiency_of_an_ideal_solar_cell_0.5_μm_thick_by_direct_absorption_percent": 0.2}, "ground_state": {"method": "r²SCAN+U+rVV10", "program": "dft", "energy_above_hull_meV_per_atom": 39, "magnetic_order": "antiferromagnetic"}, "notes_on_the_results": {"notes": ["Every transition is moved up by 1.20 eV, which makes the least direct gap 3.72 eV, as in HSE06. The band gap in HSE06 is 3.70 eV, and without phonons nothing is absorbed between the two.", "The transition across r²SCAN+U+rVV10's least direct gap, at a point near k = (0, 0.5, 0.33), is weak: its Kane energy 2|p|²/m is 0.01 eV, as a mean over polarisations. Several states lie at each end, and the Kane energy is summed over those at one end. No transition at that point up to 3.0 eV higher has a mean Kane energy of 1 eV.", "Direct absorption that is under 1 per μm, but can still matter in a thick piece, begins at the least direct gap of 3.72 eV.", "Some polarisation reaches 1 per μm at 3.72 eV, but from 3.82 to 4.05 eV none does, and only at 4.38 eV do they all. The first polarisation lies nearly perpendicular to the bc plane and the last along b, 90° apart. In between, the strongest absorption falls back to 0.05 per μm, at 4.26 eV.", "Up to 11 eV, the mean ε₂, smoothed by 0.1 eV, has peaks of 0.17 at 4.5 eV, 0.90 at 6.6 eV and 2.5 at 9.5 eV.", "A weaker band lies below the main absorption, and the onset at 1 per μm may be either's.", "The remaining notes are on the crystal's structure and ground state.", "The crystal's relaxation began in space group P-1 with 52 atoms in the primitive cell, and ended within 0.03 Å of the higher symmetry of space group P2_1/c."]}, "run_times": {"this_property": ["HSE06 single point with band energies (52 atoms, 12 k-points, bands at 5 k-points, spin-polarised): 2.0 min on 32 vCPUs (AMD EPYC).", "r²SCAN+U+rVV10 single point with independent-particle optics (52 atoms, 72 k-points, 36-point k-mesh for the optics, 342 bands, k·p interpolation between the k-points, spin-polarised): 6.8 min on 16 vCPUs (AMD EPYC).", "r²SCAN+U+rVV10 single point with independent-particle optics (52 atoms, 72 k-points, 1 k-point for the optics, 116 empty bands, spin-polarised): 7.5 min on 16 vCPUs (AMD EPYC).", "Together these used 4.9 vCPU-hours."]}}